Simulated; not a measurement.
{"formula": "MoCuAl2", "space_group": "Cmmm", "property": "plasma frequency and Fermi velocity", "method": {"name": "r²SCAN", "program": "The DFT code and BoltzTraP2 26.3.1", "known_error": "In our tests on 28 metals, its plasma frequencies missed the measured ones by 13% in the median and were mostly too high, most of all in the magnets Fe and FeSn, at 1.7 and 2.6 times the measured."}, "notes": ["BoltzTraP2 interpolated the bands from 545 irreducible k-points. The sums over the Fermi surface are at 300 K, without spin–orbit coupling. The plasma frequency is Drude's, unscreened. All electrons are taken to have one mean free path λ, which isn't calculated. Correlations that make electrons heavier are left out."], "values": {"plasma_frequency_eV": 5.45, "rms_fermi_velocity_1e5_m_per_s": 6.72, "resistivity_times_mean_free_path_1e-16_ohm_m2": 11.6, "lowest_plasma_frequency_eV": 5.24, "highest_plasma_frequency_eV": 5.69, "resistivity_times_mean_free_path_along_best_axis_1e-16_ohm_m2": 10.8, "resistivity_times_mean_free_path_along_worst_axis_1e-16_ohm_m2": 12.7}, "structure": {"cell": {"a": 5.692, "b": 7.169, "c": 2.799}, "sites": [["Mo", "2a", 0, 0, 0], ["Cu", "2b", 0.5, 0, 0], ["Al", "4f", 0.25, 0.25, 0.5]], "relaxed_in": "r²SCAN", "starting_structure": "a calculated one from the Alexandria database"}, "ground_state": {"method": "r²SCAN", "program": "dft", "energy_above_hull_meV_per_atom": 126, "magnetic_order": "none"}, "notes_on_the_results": {"notes": ["The plasma frequency is 5.69 eV along c, 5.40 along b and 5.24 along a, with a root mean square of 5.45. On their own k-mesh, these sums have 0.36 states per eV and atom at the Fermi level.", "The resistivity times λ is 10.8 × 10⁻¹⁶ Ω m² along c, 11.5 along b and 12.7 along a, with a harmonic mean of 11.6."]}, "run_times": {"this_property": ["r²SCAN single point with band energies, 3 runs (4 atoms, 784 k-points): from 12 s (bands at 320 k-points) to 16 s (bands at 545 k-points) on 4 vCPUs (Intel Xeon), summing to 41 s.", "BoltzTraP2, band interpolation and Boltzmann transport, 2 runs (4 atoms, 4 bands): 8 s (217 irreducible k-points) and 8 s (545 irreducible k-points) on 4 vCPUs (AMD EPYC).", "Together these used 3.8 vCPU-minutes."]}}